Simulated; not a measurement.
{"formula": "LiGaSiF6", "space_group": "P312", "property": "band gap", "method": {"name": "HSE06, without phonons or spin–orbit coupling, but for the values that name the coupling", "program": "dft"}, "notes": ["HSE06's band edges were sought on its k-mesh, at points where the ground state's bands lie at or near their edges, and where its own levels pointed to a narrower gap. So a place that symmetry doesn't fix is usually taken from those bands, and is only rough.", "Coordinates of k are in the reciprocal axes of the conventional cell."], "structure": {"cell": {"a": 4.981, "c": 5.63}, "sites": [["Li", "1a", 0, 0, 0], ["Ga", "1d", "1/3", "2/3", 0.5], ["Si", "1e", "2/3", "1/3", 0], ["F", "6l", 0.3797, 0.0621, 0.8273]], "relaxed_in": "r²SCAN", "starting_structure": "a calculated one from the Alexandria database"}, "values": {"band_gap_eV": 5.87, "gap_type": "indirect", "valence_top_at": "near k = (0.33, 0.33, 0.17)", "conduction_bottom_at": "M", "least_direct_gap_eV": 6.08, "least_direct_gap_at": "M", "band_gap_with_spin_orbit_eV": 5.86}, "ground_state": {"method": "r²SCAN", "program": "dft", "energy_above_hull_meV_per_atom": 73, "band_gap_eV": 5.05, "magnetic_order": "none"}, "notes_on_the_results": {"notes": ["The gap with spin–orbit coupling is HSE06's, less the 0.01 eV that the coupling takes from the gap in r²SCAN on this structure."], "on_the_method": {"known_error": "In our tests on ten ionic halides to which it gave 4 to 6 eV, HSE06 was 1.1 to 2.6 eV narrower than the measured band gap."}}, "run_times": {"this_property": ["HSE06 single point with band energies (9 atoms, 4×4×4 k-mesh, bands at 1 k-point): 15 s on 16 vCPUs (Intel Xeon).", "r²SCAN+SOC single point with band energies (9 atoms, 81 k-points, with a search for the band edges over many further k-points): 16 s on 16 vCPUs (Intel Xeon).", "Together these used 8.3 vCPU-minutes.", "Of these, the runs added for a study of the band edges with spin–orbit coupling (methods run: r²SCAN+SOC) used 4.3 vCPU-minutes.", "A calculation may also rest on runs that weren't added for it."]}}